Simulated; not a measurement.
{"formula": "C6H13N3O11P2Zn2", "space_group": "P-1", "property": "Bader charges", "method": {"name": "r²SCAN+rVV10, with Bader's analysis of the density", "program": "our DFT code", "known_error": "In our tests on over 100 crystals, our DFT code's and VASP's mean charges of an element differed by 0.01 e in the median, and by about 0.3 e at most, in perchlorates, where our DFT code's match a calculation with all the electrons."}, "notes": ["Sites are numbered by element in the order of the structure's list, and are given only where an element's atoms differ by 0.05 e or more.", "A Bader charge is not an oxidation state: in a salt it's usually smaller, and in an alloy it also counts how the atoms share the space.", "Our own script averages the atoms' charges, and gives any maximum of the density on a bond between two like atoms of a non-metal or metalloid to those atoms.", "The remaining notes are on the crystal's structure and ground state.", "The gap in r²SCAN+rVV10 is typically 20 to 30% too narrow, by our tests."], "structure": {"cell": {"a": 8.575, "b": 8.933, "c": 9.623, "alpha": 85.71, "beta": 84.21, "gamma": 74.31}, "sites": [["N", "2i", 0.0257, 0.4811, 0.2755], ["N", "2i", 0.1404, 0.664, 0.7024], ["N", "2i", 0.3654, 0.1255, 0.123], ["H", "2i", 0.0488, 0.7976, 0.8842], ["H", "2i", 0.0835, 0.5653, 0.2952], ["H", "2i", 0.161, 0.4924, 0.5532], ["H", "2i", 0.1878, 0.857, 0.0795], ["H", "2i", 0.1719, 0.3506, 0.9569], ["H", "2i", 0.2318, 0.7166, 0.66], ["H", "2i", 0.2091, 0.5092, 0.0326], ["H", "2i", 0.2511, 0.0824, 0.7923], ["H", "2i", 0.2839, 0.1127, 0.2062], ["H", "2i", 0.3387, 0.0811, 0.0353], ["H", "2i", 0.3842, 0.1657, 0.7511], ["H", "2i", 0.4015, 0.3319, 0.1841], ["H", "2i", 0.4799, 0.0573, 0.1482], ["Zn", "2i", 0.2423, 0.0147, 0.5059], ["Zn", "2i", 0.4146, 0.6153, 0.3047], ["C", "2i", 0.0394, 0.7064, 0.8208], ["C", "2i", 0.0663, 0.3851, 0.164], ["C", "2i", 0.0995, 0.5503, 0.6457], ["C", "2i", 0.1999, 0.39, 0.054], ["C", "2i", 0.3668, 0.2905, 0.0908], ["C", "2i", 0.4994, 0.7073, 0.0269], ["P", "2i", 0.0765, 0.8671, 0.2875], ["P", "2i", 0.4665, 0.2565, 0.459], ["O", "2i", 0.0737, 0.8874, 0.1229], ["O", "2i", 0.1001, 0.1155, 0.6595], ["O", "2i", 0.1483, 0.9905, 0.3365], ["O", "2i", 0.1791, 0.7012, 0.3237], ["O", "2i", 0.3469, 0.1001, 0.8276], ["O", "2i", 0.3528, 0.8158, 0.5924], ["O", "2i", 0.3634, 0.1531, 0.422], ["O", "2i", 0.3761, 0.8199, 0.0257], ["O", "2i", 0.4073, 0.4172, 0.3875], ["O", "2i", 0.4556, 0.2707, 0.6195], ["O", "2i", 0.4754, 0.4073, 0.8851]], "relaxed_in": "r²SCAN+rVV10", "starting_structure": "a measured one from the Crystallography Open Database"}, "values": {"mean_charges_e": {"N": -1.29, "H": 0.4, "Zn": 1.4, "C": 0.68, "P": 3.88, "O": -1.45}, "charges_of_unlike_sites_e": {"N1": -1.36, "N2": -1.37, "N3": -1.15, "H1": 0.16, "H2": 0.56, "H3": 0.19, "H4": 0.66, "H5": 0.07, "H6": 0.58, "H7": 0.07, "H8": 0.62, "H9": 0.5, "H10": 0.5, "H11": 0.64, "H12": 0.13, "H13": 0.53, "C1": 0.42, "C2": 0.41, "C3": 1.12, "C4": 0.05, "C5": 0.3, "C6": 1.77, "O1": -1.47, "O2": -1.53, "O3": -1.53, "O4": -1.52, "O5": -1.26, "O6": -1.51, "O7": -1.53, "O8": -1.29, "O9": -1.54, "O10": -1.51, "O11": -1.26}, "mean_basin_volumes_Å3": {"N": 14.0, "H": 3.5, "Zn": 11.0, "C": 7.9, "P": 2.8, "O": 16.9}}, "ground_state": {"method": "r²SCAN+rVV10", "program": "our DFT code", "energy_above_hull_meV_per_atom": 101, "magnetic_order": "none"}, "run_times": {"this_property": ["Our DFT code, r²SCAN+rVV10 single point with Bader charges (74 atoms, 60 k-points): 70 s on 16 vCPUs (AMD EPYC)."]}}